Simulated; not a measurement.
{"formula": "Cs2MgGeS4", "space_group": "Fddd", "property": "spin–orbit splittings at the band edges", "method": {"name": "r²SCAN with spin–orbit coupling", "program": "dft", "known_error": "In our tests on 11 semiconductors with no atom heavier than tellurium, r²SCAN's split-off energies were typically 5% under the measured ones (in Carrier and Wei, arXiv:cond-mat/0403409), while its gaps are usually too narrow, and its spin splittings have had only one test against measurement (Sakano et al., arXiv:1205.3005)."}, "notes": ["The bands, and so the gap, were made self-consistent with spin–orbit coupling, with no atom moved.", "The crystal has an inversion, which with time reversal keeps every level twofold, so no band's spins are split.", "The remaining notes are on the crystal's structure and ground state.", "The gap in r²SCAN+rVV10 is typically 20 to 30% too narrow, by our tests."], "structure": {"origin_choice": 2, "cell": {"a": 5.957, "b": 13.587, "c": 24.667}, "sites": [["Cs", "16g", 0.125, 0.125, 0.3018], ["Mg", "8a", 0.125, 0.125, 0.125], ["Ge", "8b", 0.125, 0.125, 0.625], ["S", "32h", 0.0999, 0.2816, 0.8246]], "relaxed_in": "r²SCAN+rVV10", "starting_structure": "a calculated one from the Alexandria database"}, "values": {"r²SCAN_gap_without_the_coupling_eV": 3.24, "r²SCAN_gap_with_the_coupling_eV": 3.24, "valence_top_at": "Γ", "conduction_bottom_at": "Γ", "valence_spin_splitting_meV": 0, "valence_spin_splitting_coefficient_α_eV_Å": 0, "conduction_spin_splitting_meV": 0, "conduction_spin_splitting_coefficient_α_eV_Å": 0}, "ground_state": {"method": "r²SCAN+rVV10", "program": "dft", "energy_above_hull_meV_per_atom": 34, "magnetic_order": "none"}, "notes_on_the_results": {"notes": ["Without the coupling, neither edge is a threefold level that lies clear of the other bands, so no split-off energy is given."]}, "run_times": {"this_property": ["r²SCAN single point, 2 runs (16 atoms): 20 s (20 k-points) and 39 s (80 k-points) on 4 vCPUs (Intel Xeon).", "r²SCAN single point with band energies (16 atoms, 20 k-points, bands at 45 k-points): 7 s on 16 vCPUs (AMD EPYC).", "r²SCAN single point with band energies (16 atoms, 20 k-points, bands at 4 k-points): 12 s on 4 vCPUs (Intel Xeon).", "r²SCAN+SOC single point with band energies (16 atoms, 20 k-points, with a search for the band edges over many further k-points): 50 s on 16 vCPUs (Intel Xeon).", "Together these used 20 vCPU-minutes."]}}